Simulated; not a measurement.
{"formula": "SnS2", "space_group": "P-3m1", "property": "the optical frequencies, with the atoms that move in each", "method": {"name": "lattice dynamics at Γ, starting from the crystal as relaxed in HSE06", "program": "our DFT code", "run_in": "HSE06", "as_run": ["Our DFT code calculated the vibrations at Γ by perturbation theory in HSE06, for the relaxed crystal."], "in_general": "The harmonic frequencies at the zone centre of the primitive cell are calculated in the ground state's own method and magnetic order, for a metal or an insulator. They leave out the longitudinal shift, anharmonicity and the rest of the zone, so they can't show that a crystal is stable. Against 15 or more crystals' measurements, r²SCAN's and HSE06's highest frequency was typically 2 or 3% off, more if soft. Our DFT code gives the force constants, or VASP the forces on displaced atoms, from which our own scripts take them. The scripts impose the crystal's symmetry and the acoustic sum rule, and find the modes."}, "notes": ["Our DFT code calculated the vibrations at Γ by perturbation theory in HSE06, for the relaxed crystal."], "values": {"lowest_optical_vibration_at_Γ_in_cm⁻¹": 200, "highest_vibration_at_Γ_without_the_longitudinal_shift_in_cm⁻¹": 355}, "structure": {"cell": {"a": 3.665, "c": 6.786}, "sites": [["Sn", "1a", 0, 0, 0], ["S", "2d", "1/3", "2/3", 0.2133]], "relaxed_in": "HSE06", "starting_structure": "a measured one from the Crystallography Open Database"}, "notes_on_the_results": {"notes": ["Optical vibrations at Γ in cm⁻¹, each with the element that has the largest share of its kinetic energy: 200 (×2, 100% S), 209 (×2, 65% S), 317 (100% S), 355 (65% S). In a polar crystal these are the transverse frequencies.", "Each element's frequency in cm⁻¹, if one of its atoms moved in every primitive cell, all in step, with the other atoms held, as a root mean square over sites and directions: Sn 158 and S 231. That leaves out the forces between an atom and its own copies, the nearest 3.7 Å away, so an atom that moved alone could be far faster. The root mean square of all the frequencies at Γ, with the three acoustic ones as zero, is 209 cm⁻¹."]}, "run_times": {"this_calculation": ["Our DFT code, HSE06 DFPT Γ-point phonons with their ground state (3 atoms, 243 k-points): 1.9 min on 16 vCPUs (Intel Xeon)."]}}